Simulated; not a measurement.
{"formula": "Y5Co2Al", "space_group": "I4/mcm", "property": "magnetic moments under pressure", "method": {"name": "r²SCAN, from cells of slightly less and more volume with the shape and atoms relaxed, at 0 K", "program": "dft", "known_error": "In our tests of r²SCAN on three strongly magnetic metals, the net moment's fall with pressure was within 12% of the measured one in two of them, but three times too small in YFe₂, and in 29 crystals whose d ln m/d ln V was 1 or more, another meta-GGA found no magnetic order in half, and typically differed by a factor of two in the rest."}, "notes": ["The remaining notes are on the crystal's structure and ground state.", "r²SCAN puts the magnetic metals Cr, Fe and Co too low in energy beside many of their compounds, so one that has been made can seem unstable, most of all where that element is among its competing phases.", "r²SCAN can give a metal moments that are too large, or that the real one lacks, and can choose the wrong order."], "caution": "The crystal's structure or ground state is in some doubt; see the notes after the results.", "structure": {"cell": {"a": 7.607, "c": 13.63}, "sites": [["Y", "4c", 0, 0, 0], ["Y", "16l", 0.1674, 0.6674, 0.1384], ["Co", "8h", 0.3954, 0.8954, 0], ["Al", "4a", 0, 0, 0.25]], "relaxed_in": "r²SCAN", "starting_structure": "a calculated one from the Alexandria database"}, "values": {"log_moment_slope_with_log_volume": 1.49, "hydrostatic_bulk_modulus_GPa": 56.4}, "ground_state": {"method": "r²SCAN", "program": "dft", "energy_above_hull_meV_per_atom": 46, "magnetic_order": "antiferromagnetic"}, "notes_on_the_results": {"notes": ["With 2% less and more volume (steps of 0.02 in ln V), and the shape and atoms relaxed, in the same magnetic order, the pressure changes by +1.16 and −1.09 GPa, which is a bulk modulus of 56.4 GPa. Each 1% of volume changes a by 0.26% and c by 0.47%.", "The integral of the spin density's size, which is 0.71 μB per atom, changes by −3.09% when squeezed and by +2.87% when stretched, so d ln m/d ln V is 1.49.", "The remaining notes are on the crystal's structure and ground state.", "In its magnetic order, a distortion strains the crystal by up to 0.5%, which is averaged out in the structure that is given."]}, "run_times": {"this_property": ["r²SCAN relaxation in a fixed cell, 8 runs (32 atoms, 128 k-points, spin-polarised): from 2.1 min (1 step) to 4.7 min (3 steps) on 16 vCPUs (Intel Xeon), summing to 27 min."]}}